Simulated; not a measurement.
{"formula": "Co2Ni9Zn", "space_group": "P4/mmm", "property": "magnetocrystalline anisotropy and orbital moments", "method": {"name": "r²SCAN with spin–orbit coupling, in the projected form, by second variation, summed by tetrahedra, without the spins' canting", "program": "dft", "known_error": "On 20 ferromagnetic metals in our tests, given their measured structures and orders, it had the measured easy direction for 16 and the anisotropy constant within a factor of two for 10, but another order can reverse its sign. r²SCAN has no unique form for spins that can tilt. On 60 random magnets with small cells, in the DFT code but with smearing, older PAW data and coarser k-meshes, the spin–orbit part in its multicollinear form, which we trust less, differed from the projected form's by a median of 21%, and had the other sign for 6."}, "notes": ["The anisotropy field is 2K/M, the magnetic hardness is √(K/μ₀M²), and the bound on the energy product is for a coercivity as large as that field.", "The anisotropy is for 0 K, and includes the dipolar energy. We haven't tested the orbital moments against measurements.", "An element's sites are numbered as they come in the structure.", "The remaining notes are on the crystal's structure and ground state.", "r²SCAN puts the magnetic metals Cr, Fe and Co too low in energy beside many of their compounds, so one that has been made can seem unstable, most of all where that element is among its competing phases.", "r²SCAN can give a metal moments that are too large, or that the real one lacks, and can choose the wrong order."], "structure": {"cell": {"a": 3.488, "c": 10.589}, "sites": [["Co", "2g", 0, 0, 0.3319], ["Ni", "1c", 0.5, 0.5, 0], ["Ni", "2e", 0, 0.5, 0.5], ["Ni", "2h", 0.5, 0.5, 0.3355], ["Ni", "4i", 0, 0.5, 0.1708], ["Zn", "1a", 0, 0, 0]], "relaxed_in": "r²SCAN", "starting_structure": "a calculated one from the Alexandria database"}, "values": {"anisotropy_constant_MJ_per_m3": 0.64, "anisotropy_energy_meV_per_magnetic_atom": 0.047, "easy_axis": "c", "direction_is_clear_of_the_k_point_error": true, "anisotropy_field_T": 1.8, "magnetic_hardness_parameter": 1.01, "bound_on_the_energy_product_kJ_per_m3": 158, "spin_magnetisation_T": 0.89, "orbital_moments_μB": {"spins along c": {"Co": 0.085, "Ni1": 0.027, "Ni2": 0.054, "Ni3": 0.055, "Ni4": 0.042}, "spins along a": {"Co": 0.086, "Ni1": 0.039, "Ni2": 0.048, "Ni3": 0.047, "Ni4": 0.04}}}, "ground_state": {"method": "r²SCAN", "program": "dft", "energy_above_hull_meV_per_atom": 12, "magnetic_order": "ferromagnetic"}, "notes_on_the_results": {"notes": ["Spin–orbit coupling is added to the collinear state by second variation. In r²SCAN the spin moments within atomic spheres are Co 2.04, Ni1 0.58, Ni2 0.82, Ni3 0.84, Ni4 0.69, Zn −0.04 μB. The magnetic atoms are taken to be those of Co, Ni1, Ni2, Ni3 and Ni4.", "The easy axis is c. Spins at right angles to it, along a, cost 0.047 meV per magnetic atom more, so K = 0.64 MJ/m³, to within about 0.06 from the k-points and how they are summed.", "In meV per magnetic atom, the energy along a less that along c is made of +0.046 from spin–orbit coupling in second variation with smearing, +0.004 from removing the smearing and −0.003 from the dipolar fields between the atoms (without a sample's shape). Half the change in each element's spin–orbit energy is Co −0.024, Ni +0.070, Zn −0.001. That splits what two elements cause together equally between them, and would add up to the first part if second order were exact.", "Orbital moments are means over a site's atoms, projected on orthogonalised (Löwdin) atomic orbitals, in second variation, and positive where parallel to the atom's spin.", "The dipolar part is summed over the spin density of the run without spin–orbit coupling. It leaves out each atom's field on itself, taking an atom to be all the points that lie nearest to it. With touching spheres as the atoms, it would be −0.004 meV per magnetic atom, in place of −0.003.", "In its projected form, r²SCAN sees the spin density only along the direction that is being tested, so a tilt of the spins away from that direction has no exchange field. Symmetry lets the spins cant when they lie along some of these directions. The projected form leaves out the energy of that canting, which can exceed the whole anisotropy, and reverse its sign.", "The finest k-mesh has 2,304 points. The directions' energies are summed on it by tetrahedra, which have no smearing but converge more slowly with the k-mesh. The density, the spin and orbital moments and the elements' shares have a Gaussian smearing of 0.1 eV. The PAW data and the cutoff, of 561 eV, are the defaults of the DFT code."]}, "run_times": {"this_property": ["r²SCAN single point (12 atoms, 288 k-points, spin-polarised): 44 s on 4 vCPUs (Intel Xeon).", "NumPy and SciPy, dipolar sum over the spin density: 8 s on 4 vCPUs (Intel Xeon).", "r²SCAN single point with force-theorem magnetic anisotropy, continued from the converged state (12 atoms, 288 k-points, 2,304-point k-mesh for the non-self-consistent bands, spin-polarised): 8.1 min on 4 vCPUs (Intel Xeon).", "Together these used 36 vCPU-minutes."]}}